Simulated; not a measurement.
{"material": "amorphous Zn₃₈Sn₃₂In₃₀ oxide", "family": "amorphous oxide semiconductors", "design": {"base": "Sn", "second": "In", "second_percent": 30, "third": "Zn", "third_percent": 38, "fourth": null, "fourth_percent": 0}, "nominal_atomic_percent": {"In": 12.15, "O": 59.51, "Sn": 12.96, "Zn": 15.38}, "method": "One cell of this glass, which learned potentials quenched from the melt and DFT then relaxed. One cell's values scatter about the glass's. Springs kept the hot anions from pairing. So fast a quench leaves more disorder than a real glass has, and the composition may really crystallise or unmix. VASP then calculated the cells in r²SCAN+rVV10 at one k-point, without spin. A cell counts as relaxed if no force is over 0.15 eV/Å. A learned potential proposes how the ions follow a strain or a field, and directions in which it slides are pinned. That can leave one cell's modulus a fifth too high. The moduli are Voigt's averages, an upper bound. Neighbours are counted within 1.32 times the cation's usual distance to its three nearest anions, and their means are over the cations. The mean bond length averages each kind of bond's median. The formation energy is from the elements' crystals and molecules, whose runs had their own cutoff and k-meshes, with no correction. The electrons' responses are plain r²SCAN's. ε∞ is from our DFT code, by perturbation theory on a 3×3×3 mesh, with the cells as VASP had relaxed them. The ions' part of κ is VASP's, with Born charges from a finite field at one k-point. The spectrum is VASP's, of independent electrons on a 3×3×3 mesh, with the empty bands raised by HSE06's shift. Tauc's line is fitted where α is 30,000 to 200,000 per cm, and no gap is given where it ends well below the cells' lowest transitions. The index is at 633 nm, from our DFT code's ε∞, with that spectrum's dispersion.", "check_against_measurements": {"summary": "Against measurements on dense films and bulk glasses of oxides and oxynitrides, this method's mean error, and its root-mean-square error in a change, were: density 1% low and 5% (45 cases); Young's modulus 18% low and 21% (29 cases); index 1% high and 3% (34 cases); dielectric constant κ 3% low and 37% (76 cases); Tauc gap 13% low and 23% (31 cases, and 1 with no value). Over amorphous materials of all sorts, they were 1% high and 2% for 50 bond lengths, and 1% high and 13% for 53 coordination numbers. No formation energy or thermal conductivity was compared. Those cases had ε∞ from VASP's finite field at one k-point, so the index and κ with our DFT code's ε∞ haven't been compared with measurements.", "properties": {"density": {"bar": "met", "least_change_taken_as_resolved": "12%"}, "Young's modulus": {"bar": "missed, with an error in a change of 21% (23% among films), against a bar of 11% and 64% for predicting no change", "least_change_taken_as_resolved": "26%"}, "refractive index": {"bar": "missed, with an error in a change of 4.1% among films, against a bar of 3.5% and 19% for predicting no change", "least_change_taken_as_resolved": "7%"}, "dielectric constant κ": {"bar": "missed, with an error in a change of 37% (45% among films), against a bar of 15% and 90% for predicting no change", "least_change_taken_as_resolved": "57%"}, "mean bond length": {"bar": "missed, with an error in a change of 2.7% among films, against a bar of 2% and 22% for predicting no change", "least_change_taken_as_resolved": "4%"}, "mean coordination number": {"bar": "missed, with an error in a change of 13% (15% among films), against a bar of 10% and 69% for predicting no change", "least_change_taken_as_resolved": "17%"}}}, "atoms_in_the_cell": {"In": 12, "O": 60, "Sn": 13, "Zn": 16}, "density_g_per_cm3": 6.426, "youngs_modulus_gpa": 109.708, "mean_coordination": 5.098, "mean_bond_length_angstrom": 2.061, "formation_energy_ev_per_atom": -1.704, "static_dielectric_constant": 15.461, "refractive_index": 2.186, "bulk_modulus_gpa": 107.624, "shear_modulus_gpa": 41.24, "electronic_dielectric_constant": 4.453, "hse06_gap_between_levels_at_gamma_ev": 2.093, "failures": [], "structure_from_the_learned_potential": {"cubic_cell_side_angstrom": 10.855, "positions_angstrom": {"In": [[4.95, 5.34, 9.75], [2.43, 8.795, 6.147], [10.792, 6.955, 1.971], [6.078, 10.533, 0.943], [7.388, 8.142, 9.166], [6.893, 10.637, 6.364], [4.579, 2.641, 0.899], [1.646, 2.858, 3.298], [0.963, 0.92, 6.446], [3.764, 0.375, 3.815], [4.453, 9.862, 8.899], [8.989, 0.9, 8.717]], "O": [[6.254, 9.529, 8.006], [10.17, 1.984, 7.296], [10.216, 9.561, 4.401], [8.341, 3.892, 5.691], [3.807, 9.329, 2.797], [9.236, 4.698, 8.933], [6.662, 4.087, 8.918], [3.076, 3.779, 1.928], [7.745, 8.769, 5.229], [9.667, 7.005, 5.461], [5.115, 3.137, 6.817], [10.302, 0.196, 1.493], [7.783, 6.436, 10.655], [0.043, 6.06, 0.07], [1.685, 4.336, 4.932], [2.063, 2.591, 7.249], [1.736, 7.182, 5.096], [3.602, 5.537, 7.948], [1.972, 7.091, 2.207], [3.458, 6.655, 10.771], [9.643, 9.985, 9.608], [5.191, 1.145, 2.291], [8.848, 10.403, 7.078], [3.276, 2.313, 4.528], [0.44, 2.575, 1.473], [7.186, 1.458, 7.716], [0.938, 7.707, 8.883], [8.143, 0.639, 4.712], [4.518, 9.397, 0.038], [4.454, 8.028, 5.405], [1.564, 9.405, 0.402], [1.172, 3.635, 9.599], [4.537, 6.544, 2.65], [1.962, 0.684, 2.653], [8.675, 2.229, 10.402], [4.142, 3.36, 9.644], [6.735, 5.951, 6.319], [4.293, 5.289, 5.355], [9.045, 7.597, 8.021], [5.984, 3.489, 3.716], [3.985, 0.934, 8.337], [7.81, 0.459, 2.087], [5.951, 4.398, 0.7], [7.391, 9.139, 0.111], [2.288, 10.599, 5.216], [0.616, 9.661, 7.031], [9.298, 8.377, 2.04], [1.051, 0.698, 9.48], [0.212, 1.733, 4.608], [0.314, 5.396, 7.295], [8.574, 2.692, 3.208], [5.601, 0.409, 4.831], [10.568, 5.408, 3.378], [3.003, 1.414, 0.199], [3.447, 8.362, 7.89], [9.156, 4.158, 1.166], [7.518, 6.109, 3.083], [6.697, 8.964, 2.653], [5.877, 1.387, 10.482], [5.736, 6.951, 8.711]], "Sn": [[8.395, 9.736, 3.515], [1.31, 0.547, 0.742], [4.906, 6.698, 6.866], [3.337, 3.631, 6.016], [3.144, 8.416, 1.146], [7.882, 4.386, 10.525], [9.285, 1.986, 1.462], [9.667, 8.82, 6.34], [6.739, 1.648, 3.589], [0.352, 5.768, 5.301], [2.5, 2.161, 9.232], [10.353, 6.388, 8.961], [5.63, 2.247, 8.618]], "Zn": [[0.616, 9.599, 9.141], [3.27, 6.479, 4.15], [0.627, 10.788, 3.78], [9.291, 2.24, 5.34], [3.043, 5.566, 1.508], [6.302, 4.093, 5.517], [7.528, 7.445, 1.474], [2.593, 6.851, 8.958], [7.762, 6.795, 4.899], [0.118, 3.583, 7.969], [7.97, 4.672, 7.408], [5.849, 5.103, 2.618], [8.768, 4.615, 3.146], [9.265, 9.659, 0.535], [5.229, 8.267, 3.629], [0.27, 4.148, 0.336]]}}, "structure_relaxed_by_dft": {"cubic_cell_side_angstrom": 10.839, "positions_angstrom": {"In": [[4.952, 5.328, 9.741], [2.426, 8.784, 6.134], [10.766, 6.942, 1.979], [6.064, 10.507, 0.946], [7.373, 8.125, 9.15], [6.885, 10.617, 6.356], [4.57, 2.631, 0.898], [1.64, 2.861, 3.298], [0.965, 0.926, 6.432], [3.756, 0.378, 3.814], [4.44, 9.849, 8.883], [8.996, 0.894, 8.711]], "O": [[6.229, 9.488, 7.972], [10.155, 1.98, 7.279], [10.199, 9.55, 4.398], [8.358, 3.915, 5.675], [3.792, 9.32, 2.791], [9.228, 4.684, 8.926], [6.659, 4.078, 8.9], [3.052, 3.762, 1.911], [7.729, 8.761, 5.224], [9.649, 6.994, 5.446], [5.123, 3.135, 6.801], [10.289, 0.188, 1.513], [7.747, 6.419, 10.641], [0.017, 6.06, 0.081], [1.686, 4.332, 4.927], [2.063, 2.598, 7.235], [1.723, 7.169, 5.092], [3.598, 5.505, 7.91], [1.962, 7.071, 2.202], [3.458, 6.64, 10.748], [9.645, 9.963, 9.602], [5.183, 1.142, 2.287], [8.836, 10.379, 7.083], [3.282, 2.321, 4.518], [0.437, 2.572, 1.47], [7.184, 1.443, 7.713], [0.942, 7.689, 8.87], [8.13, 0.639, 4.712], [4.511, 9.373, 0.038], [4.442, 8.023, 5.392], [1.565, 9.394, 0.391], [1.175, 3.647, 9.588], [4.53, 6.548, 2.627], [1.971, 0.685, 2.643], [8.67, 2.214, 10.393], [4.137, 3.36, 9.629], [6.732, 5.948, 6.321], [4.3, 5.289, 5.326], [9.031, 7.577, 8.011], [5.98, 3.489, 3.706], [3.973, 0.937, 8.312], [7.799, 0.459, 2.083], [5.947, 4.376, 0.706], [7.374, 9.126, 0.103], [2.284, 10.593, 5.213], [0.621, 9.645, 7.025], [9.276, 8.36, 2.054], [1.035, 0.713, 9.464], [0.215, 1.737, 4.592], [0.315, 5.39, 7.285], [8.556, 2.685, 3.209], [5.589, 0.415, 4.831], [10.554, 5.38, 3.372], [3.004, 1.403, 0.188], [3.445, 8.339, 7.875], [9.132, 4.15, 1.178], [7.497, 6.106, 3.082], [6.679, 8.961, 2.65], [5.87, 1.376, 10.46], [5.728, 6.93, 8.698]], "Sn": [[8.383, 9.723, 3.509], [1.305, 0.55, 0.741], [4.898, 6.695, 6.852], [3.34, 3.641, 6.009], [3.139, 8.394, 1.145], [7.874, 4.375, 10.509], [9.273, 1.979, 1.469], [9.663, 8.803, 6.338], [6.726, 1.645, 3.587], [0.343, 5.753, 5.296], [2.495, 2.169, 9.215], [10.341, 6.374, 8.95], [5.626, 2.243, 8.6]], "Zn": [[0.635, 9.578, 9.135], [3.252, 6.471, 4.125], [0.627, 10.769, 3.766], [9.282, 2.242, 5.337], [3.031, 5.545, 1.494], [6.299, 4.107, 5.501], [7.496, 7.437, 1.471], [2.592, 6.825, 8.927], [7.742, 6.795, 4.892], [0.115, 3.576, 7.957], [7.964, 4.69, 7.396], [5.831, 5.103, 2.612], [8.744, 4.61, 3.166], [9.251, 9.631, 0.537], [5.219, 8.261, 3.629], [0.269, 4.15, 0.344]]}}, "run_times": ["r²SCAN response to a field in our DFT code, 4 runs (99 to 101 atoms): 28 to 33 s each on one H100."]}